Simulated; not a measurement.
{"formula": "LaAsTe", "space_group": "P4/nmm", "property": "relaxed structure and formation energy", "method": {"name": "r²SCAN+rVV10", "program": "dft"}, "notes": ["A learned potential took the relaxation's first steps, and DFT finished it. No distortion of lower symmetry was looked for, except any that an order of spins or orbitals brings, so the crystal may be unstable against one.", "The values with spin–orbit coupling rest on a further run, with no atom moved. All the others leave it out.", "The hull is built from a list of measured and predicted phases of these elements, in the same method. Most of those were relaxed by a learned potential and then loosely by DFT, which in a few left the potential's cell as it was.", "The states at the Fermi level are averaged over about 0.1 eV.", "The formation energy is relative to double hcp La, grey As and trigonal Te."], "values": {"formation_energy_eV_per_atom": -1.433, "energy_above_hull_meV_per_atom": 89, "cohesive_energy_eV_per_atom": 4.7, "band_gap_eV": 0.0, "states_at_fermi_level_per_eV_per_atom": 0.28, "unenhanced_sommerfeld_coefficient_mJ_per_K2_per_mol_of_atoms": 0.66, "density_g_per_cm3": 6.7, "volume_Å3_per_atom": 28.22, "magnetic_order": "none", "formation_energy_with_spin_orbit_eV_per_atom": -1.436, "band_gap_with_spin_orbit_eV": 0.0, "states_at_fermi_level_with_spin_orbit_per_eV_per_atom": 0.29, "dimensions_of_bonding": 3, "is_polar": false, "nearest_neighbours_Å": {"As–As": 3.0, "La–Te": 3.2}, "neighbours": {"La": "5 Te (4 at 3.20 and 1 at 3.46 Å) and 4 As at 3.22 Å", "As": "4 As at 3.00 Å and 4 La at 3.22 Å", "Te": "5 La (4 at 3.20 and 1 at 3.46 Å)"}, "lowest_mixture_of_other_formulas": [{"formula": "La2Te3", "space_group": "Pnma", "share_of_atoms": 0.556, "formation_energy_eV_per_atom": -1.885, "structure_is_by_analogy": true}, {"formula": "LaAs2", "space_group": "P2_1/c", "share_of_atoms": 0.333, "formation_energy_eV_per_atom": -1.253, "structure_is_from": "the Materials Project"}, {"formula": "As", "share_of_atoms": 0.111}], "energy_above_that_mixture_meV_per_atom": 32}, "measured": ["Measured on LaTeAs (Pnma): volume 28.05 Å³/atom (153 K, diffraction)."], "structure": {"origin_choice": 2, "cell": {"a": 4.244, "c": 9.403}, "sites": [["La", "2c", 0.25, 0.25, 0.2572], ["As", "2a", 0.75, 0.25, 0], ["Te", "2c", 0.25, 0.25, 0.6255]], "relaxed_in": "r²SCAN+rVV10", "before_relaxation": {"source": "a calculated one from the Alexandria database", "space_group": "P4/nmm", "origin_choice": 2, "cell": {"a": 4.267, "c": 9.403}, "sites": [["La", "2c", 0.25, 0.25, 0.2563], ["As", "2a", 0.75, 0.25, 0], ["Te", "2c", 0.25, 0.25, 0.626]]}}, "notes_on_the_results": {"notes": ["Through its 4 As and 5 Te, La shares faces with 4 La, edges with 8 La, and corners with 4 La.", "The crystal lies 89 meV per atom above another structure of this formula, a measured one (COD 4321149) in space group Pnma. That structure has a formation energy of −1.522 eV per atom and 28.5 Å³ per atom, and is listed with 12 atoms in its primitive cell. On its own mesh of k-points, that structure's gap is 0.4 eV in r²SCAN+rVV10 (a full calculation, which looks between those k-points, may find it up to 1 eV narrower, or closed).", "No lower state came from starting with parallel spins.", "Its electrons could fill whole bands, but these overlap the next by at least 0.79 eV."], "on_the_method": {"known_error": "On compounds with a large volume per atom in our tests, it missed measured formation enthalpies by 0.06 eV per atom and volumes by 1.7% on average. Its competing phases and elements may have used any of our builds. Put on one zero, their energies agreed within 0.13 meV per atom in nine of ten, but about one magnetic run in fifty ended in another state."}}, "run_times": {"relaxation_and_ground_state": ["The learned potential PET-MAD, first guess at the structure, which DFT may not use (6 atoms): 13 s on 4 vCPUs (Intel Xeon).", "r²SCAN+rVV10 single point, 5 runs (6 atoms): from 4 s (196 k-points, light settings) to 8 s (576 k-points) on 4 vCPUs (AMD EPYC), summing to 33 s.", "r²SCAN+rVV10 relaxation (6 atoms, 216 k-points, 6 steps): 9 s on 4 vCPUs (AMD EPYC).", "r²SCAN+rVV10 relaxation (6 atoms, 576 k-points, 5 steps): 16 s on 16 vCPUs (Intel Xeon).", "r²SCAN+rVV10 single point with band energies (6 atoms, 294 k-points, bands at 144 k-points): 5 s on 16 vCPUs (Intel Xeon).", "r²SCAN+rVV10 single point with density of states (6 atoms, 147 k-points, 1,176-point k-mesh for the density of states): 7 s on 4 vCPUs (AMD EPYC).", "r²SCAN+rVV10+SOC single point with density of states (6 atoms, 147 k-points, 1,176-point k-mesh for the density of states): 11 s on 16 vCPUs (AMD EPYC).", "Together these used 13 vCPU-minutes."]}}